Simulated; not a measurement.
{"material": "amorphous Nd₀.₇Hf₀.₃O₁.₆₅ on GaN", "family": "amorphous insulators on GaN and silicon carbide", "design": {"channel": "GaN", "host": "Nd", "guest": "Hf", "share": 0.3, "nitrogen": 0}, "what": "one cell of amorphous Nd₀.₇Hf₀.₃O₁.₆₅", "formula": "Hf11Nd26O61", "method": "Quenched from the melt with the learned potential PET-MAD, which also gave the vibrations, and relaxed with its cell in r²SCAN (our DFT code). The gap with vibrations is from one snapshot, so its difference from the gap at rest is noisy. A gap is at Γ. It passes over one filled level for every 20 anions, and up to as many empty ones that are spread over fewer than ten atoms. The optical permittivity is from r²SCAN in VASP.", "check_against_measurements": {"summary": "Barriers for holes were compared with 18 photoemission values from three groups, mostly of simple oxides on GaN. A change of insulator within one group's values was 0.63 eV off, against 1.03 eV for predicting no change, but among the metal oxides alone it was hardly better than predicting no change. Barriers for electrons failed the same check (1.6 eV off, no better than no change), and oxynitrides, the interface's own dipole and the other properties are unchecked.", "properties": {"barrier for holes": {"bar": "missed, with an error in a change of 0.63 eV, where 0.5 was allowed and predicting no change gives 1.03", "least_change_taken_as_resolved": "0.65 eV"}}, "failed": {"barrier for electrons": "an error in a change of 1.63 eV, against a bar of 0.50 and 1.60 for predicting no change"}}, "known_limit": "Against 12 measured cases on GaN and SiC, ten of this method's conduction edges were within about 0.8 eV, as often high as low. MgO's was about 3 eV too low, and that of an oxide of Al and Ti 1.5 eV too high. So a change in the barrier for electrons between insulators was no better than predicting none. Where our DFT code holds a lanthanide's 4f shell in the core, it uses pslibrary's PAW files with an added f projector. That projector was set by agreement with VASP, so a repeat in VASP isn't wholly independent.", "caveats": ["The learned potential treated Nd as La. DFT has Nd with its 4f shell in the core, so the edges leave out any 4f levels.", "By our own rule, a cell is partly crystallised if its cations' strongest Bragg peak is over half a perfect crystal's. Glassy ones have 0.15 to 0.4 of it, and some lie between.", "The hybrid's gaps of these glasses can miss those of real films by about 2 eV either way. Silica's is 9.9 eV against a measured 8.9 (Afanas'ev and Stesmans, 2000), and MgO's barriers on GaN are 2.3 eV for holes and 0.1 for electrons, against a measured 1.2 and 2.8 (Supardan and colleagues, 2019)."], "quench_ps": 14.1, "partly_crystallised": false, "density_g_cm3": 7.04, "optical_permittivity_zz": 3.959, "gap_ev": {"r2scan": 4.097, "hse06": 5.073, "dielectric_dependent_pbe0": 5.831, "dielectric_dependent_pbe0_with_vibrations": 5.527}, "cations": {"Hf": {"anions_around": 5.636, "median_bond_angstrom": 2.066}, "Nd": {"anions_around": 6.423, "median_bond_angstrom": 2.415}}, "largest_force_left_ev_angstrom": 0.019, "structure_from_learned_potential": {"lattice_angstrom": [[11.791, 0.0, 0.0], [0.0, 11.791, 0.0], [0.0, 0.0, 11.791]], "sites_fractional": [["O", 0.2623, 0.2793, 0.9327], ["Nd", 0.3428, 0.3081, 0.6134], ["O", 0.0406, 0.2528, 0.3005], ["O", 0.865, 0.9655, 0.886], ["Nd", 0.2535, 0.6112, 0.5382], ["Nd", 0.7128, 0.2841, 0.3342], ["O", 0.6351, 0.6605, 0.4451], ["Nd", 0.1341, 0.4052, 0.8206], ["O", 0.6534, 0.4211, 0.4686], ["O", 0.5598, 0.5962, 0.6462], ["Hf", 0.6392, 0.3544, 0.0634], ["O", 0.014, 0.4368, 0.0061], ["O", 0.3531, 0.4427, 0.4745], ["O", 0.1329, 0.0271, 0.6235], ["O", 0.8906, 0.2029, 0.8266], ["Hf", 0.9527, 0.538, 0.348], ["Hf", 0.2081, 0.172, 0.0555], ["Nd", 0.2907, 0.026, 0.3631], ["O", 0.3703, 0.0957, 0.0642], ["Nd", 0.5384, 0.4756, 0.8056], ["O", 0.6929, 0.8338, 0.1672], ["O", 0.6639, 0.9306, 0.4591], ["Nd", 0.0639, 0.1964, 0.5183], ["Hf", 0.0121, 0.089, 0.24], ["O", 0.2113, 0.5519, 0.9491], ["O", 0.3807, 0.9448, 0.5391], ["O", 0.5126, 0.2219, 0.6936], ["O", 0.6111, 0.0461, 0.9543], ["O", 0.865, 0.406, 0.2885], ["Nd", 0.5082, 0.519, 0.3624], ["Nd", 0.9867, 0.6319, 0.6375], ["O", 0.9649, 0.4765, 0.7489], ["Hf", 0.7071, 0.5485, 0.5756], ["O", 0.907, 0.0625, 0.5971], ["O", 0.5935, 0.4097, 0.2183], ["O", 0.8536, 0.5888, 0.4769], ["O", 0.9844, 0.8476, 0.6892], ["O", 0.1554, 0.2788, 0.668], ["O", 0.719, 0.4351, 0.7101], ["Nd", 0.7632, 0.7666, 0.3435], ["Nd", 0.733, 0.2455, 0.7122], ["Hf", 0.3505, 0.7195, 0.2522], ["Hf", 0.2964, 0.6417, 0.8248], ["O", 0.9215, 0.6716, 0.2496], ["O", 0.9144, 0.6686, 0.9729], ["O", 0.2484, 0.2104, 0.4545], ["Nd", 0.7896, 0.85, 0.7328], ["O", 0.4417, 0.6112, 0.9165], ["Nd", 0.2766, 0.9054, 0.0341], ["Nd", 0.8036, 0.1392, 0.9981], ["O", 0.3457, 0.4573, 0.75], ["O", 0.2496, 0.3037, 0.1617], ["O", 0.3839, 0.7008, 0.4188], ["O", 0.9114, 0.9994, 0.1358], ["O", 0.0699, 0.0249, 0.3979], ["O", 0.3778, 0.8907, 0.2371], ["O", 0.6827, 0.8041, 0.9009], ["Nd", 0.8486, 0.4931, 0.8996], ["Hf", 0.55, 0.918, 0.8733], ["O", 0.4791, 0.0933, 0.349], ["O", 0.0665, 0.48, 0.2219], ["O", 0.1387, 0.7809, 0.5202], ["Hf", 0.8042, 0.0324, 0.4652], ["O", 0.2212, 0.7421, 0.1417], ["O", 0.1609, 0.0484, 0.935], ["Nd", 0.2121, 0.3806, 0.3337], ["O", 0.2391, 0.7927, 0.872], ["Hf", 0.036, 0.9096, 0.536], ["Nd", 0.5152, 0.7748, 0.5603], ["O", 0.4989, 0.6616, 0.2078], ["O", 0.5983, 0.9149, 0.7011], ["O", 0.4736, 0.8542, 0.0123], ["O", 0.1661, 0.5925, 0.7185], ["O", 0.6511, 0.1923, 0.1409], ["Nd", 0.8457, 0.842, 0.0412], ["O", 0.4046, 0.997, 0.8238], ["Nd", 0.4566, 0.1851, 0.8961], ["O", 0.4841, 0.36, 0.9899], ["Nd", 0.2739, 0.9093, 0.7063], ["O", 0.3148, 0.5384, 0.2496], ["O", 0.8504, 0.1184, 0.3314], ["O", 0.0247, 0.1981, 0.0868], ["O", 0.3572, 0.7268, 0.6791], ["O", 0.1728, 0.0494, 0.1877], ["Nd", 0.5317, 0.0677, 0.5427], ["Nd", 0.5883, 0.6887, 0.042], ["Nd", 0.073, 0.6235, 0.0805], ["Nd", 0.0173, 0.0562, 0.7994], ["O", 0.6634, 0.5093, 0.9779], ["Hf", 0.9723, 0.35, 0.1504], ["O", 0.7046, 0.1659, 0.5144], ["O", 0.0847, 0.5167, 0.4587], ["O", 0.7952, 0.6638, 0.685], ["O", 0.6639, 0.2692, 0.8983], ["Nd", 0.335, 0.4515, 0.0637], ["O", 0.887, 0.8752, 0.4556], ["Nd", 0.5368, 0.0154, 0.1698], ["O", 0.8179, 0.3394, 0.0702]]}, "structure_after_r2scan": {"lattice_angstrom": [[11.954, 0.092, -0.314], [0.092, 11.712, 0.082], [-0.314, 0.082, 11.279]], "sites_fractional": [["O", 0.2661, 0.2811, 0.9223], ["Nd", 0.3364, 0.3047, 0.617], ["O", 0.0491, 0.2569, 0.3013], ["O", 0.8606, 0.9546, 0.8996], ["Nd", 0.2579, 0.6007, 0.5514], ["Nd", 0.7223, 0.292, 0.3314], ["O", 0.6268, 0.6616, 0.4506], ["Nd", 0.1247, 0.4123, 0.8154], ["O", 0.6605, 0.4213, 0.4754], ["O", 0.5709, 0.6078, 0.6594], ["Hf", 0.6427, 0.351, 0.0604], ["O", 0.9998, 0.4425, 0.9931], ["O", 0.3536, 0.4392, 0.4731], ["O", 0.1309, 0.0246, 0.6344], ["O", 0.8748, 0.1849, 0.8209], ["Hf", 0.9504, 0.5528, 0.3403], ["Hf", 0.2134, 0.1712, 0.0451], ["Nd", 0.2968, 0.0323, 0.3599], ["O", 0.3735, 0.0913, 0.0629], ["Nd", 0.5347, 0.4771, 0.8054], ["O", 0.6822, 0.8381, 0.1744], ["O", 0.668, 0.9326, 0.4509], ["Nd", 0.0683, 0.193, 0.513], ["Hf", 0.0214, 0.0908, 0.2329], ["O", 0.2127, 0.5448, 0.9559], ["O", 0.3826, 0.9451, 0.5372], ["O", 0.5094, 0.2196, 0.6884], ["O", 0.6111, 0.0347, 0.9663], ["O", 0.8707, 0.413, 0.2926], ["Nd", 0.5056, 0.5143, 0.3659], ["Nd", 0.9904, 0.6423, 0.6314], ["O", 0.9596, 0.474, 0.7301], ["Hf", 0.7106, 0.554, 0.5802], ["O", 0.9192, 0.0695, 0.5867], ["O", 0.5917, 0.4167, 0.2145], ["O", 0.8493, 0.6035, 0.4708], ["O", 0.9688, 0.852, 0.6869], ["O", 0.1526, 0.2954, 0.6583], ["O", 0.7146, 0.4388, 0.7239], ["Nd", 0.7523, 0.77, 0.355], ["Nd", 0.7247, 0.2518, 0.7069], ["Hf", 0.3479, 0.7169, 0.2535], ["Hf", 0.2957, 0.6425, 0.8333], ["O", 0.9048, 0.6858, 0.2322], ["O", 0.9224, 0.6891, 0.9536], ["O", 0.2525, 0.2101, 0.4533], ["Nd", 0.7886, 0.8337, 0.7563], ["O", 0.4392, 0.5993, 0.9323], ["Nd", 0.2772, 0.907, 0.0378], ["Nd", 0.7971, 0.1293, 0.9981], ["O", 0.3449, 0.4738, 0.7327], ["O", 0.255, 0.2968, 0.1649], ["O", 0.3751, 0.6926, 0.4264], ["O", 0.9092, 0.0017, 0.1405], ["O", 0.0842, 0.0218, 0.3942], ["O", 0.3807, 0.8876, 0.238], ["O", 0.6814, 0.7906, 0.9181], ["Nd", 0.8441, 0.5204, 0.8767], ["Hf", 0.5507, 0.9085, 0.8765], ["O", 0.4785, 0.0926, 0.3524], ["O", 0.0623, 0.4893, 0.2178], ["O", 0.1381, 0.7797, 0.5402], ["Hf", 0.8071, 0.0385, 0.457], ["O", 0.2105, 0.7487, 0.144], ["O", 0.1637, 0.0456, 0.9241], ["Nd", 0.2108, 0.3854, 0.3304], ["O", 0.2374, 0.7944, 0.8737], ["Hf", 0.0368, 0.9113, 0.5337], ["Nd", 0.5068, 0.7734, 0.5627], ["O", 0.4995, 0.6636, 0.2222], ["O", 0.6062, 0.9051, 0.7004], ["O", 0.4672, 0.8417, 0.0075], ["O", 0.1594, 0.5959, 0.7265], ["O", 0.6447, 0.1909, 0.151], ["Nd", 0.8429, 0.8323, 0.0661], ["O", 0.4152, 0.9994, 0.8109], ["Nd", 0.4682, 0.1762, 0.8983], ["O", 0.4886, 0.3574, 0.9776], ["Nd", 0.2765, 0.9094, 0.7049], ["O", 0.3186, 0.5338, 0.2406], ["O", 0.8614, 0.1359, 0.3317], ["O", 0.0323, 0.2019, 0.0782], ["O", 0.361, 0.7258, 0.6872], ["O", 0.1767, 0.0442, 0.18], ["Nd", 0.5388, 0.0622, 0.5448], ["Nd", 0.5836, 0.6782, 0.052], ["Nd", 0.0764, 0.625, 0.0674], ["Nd", 0.0031, 0.0399, 0.7992], ["O", 0.6698, 0.5087, 0.9757], ["Hf", 0.9714, 0.3518, 0.1449], ["O", 0.7043, 0.1672, 0.5112], ["O", 0.0842, 0.5387, 0.459], ["O", 0.807, 0.6518, 0.7015], ["O", 0.6578, 0.2558, 0.8978], ["Nd", 0.343, 0.437, 0.0617], ["O", 0.8916, 0.884, 0.4357], ["Nd", 0.5391, 0.0082, 0.1789], ["O", 0.8158, 0.3199, 0.0825]]}, "run_times": ["r²SCAN and HSE06 on the channel's crystal in our DFT code (4 atoms): 11 s on 16 vCPUs (Intel Xeon).", "melt, quench and vibrations of the glass with PET-MAD, 6 runs (98 atoms): 1,223 to 2,092 s each on 4 vCPUs (AMD EPYC, Intel Xeon).", "r²SCAN relaxation of the glass in our DFT code, 6 runs (98 atoms): 242 to 1,511 s each on 16 vCPUs (Intel Xeon).", "levels of the glass in our DFT code, once with HSE06 and twice with dielectric-dependent PBE0, 6 runs (98 atoms): 516 to 1,019 s each on 16 vCPUs (Intel Xeon).", "melt and quench of the insulator on the channel with PET-MAD, 10 runs (275 atoms): 570 to 1,276 s each on 16 vCPUs (AMD EPYC, Intel Xeon).", "r²SCAN relaxation of the stack in our DFT code, 10 runs (365 atoms): 674 to 1,473 s each on 16 vCPUs (Intel Xeon)."]}